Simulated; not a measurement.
{"formula": "MnRhPtZn", "space_group": "F-43m", "property": "magnetic moments under pressure", "method": {"name": "r²SCAN, from cells of slightly less and more volume with the shape and atoms relaxed, at 0 K", "program": "dft", "known_error": "In our tests of r²SCAN on three strongly magnetic metals, the net moment's fall with pressure was within 12% of the measured one in two of them, but three times too small in YFe₂, and in 29 crystals whose d ln m/d ln V was 1 or more, another meta-GGA found no magnetic order in half, and typically differed by a factor of two in the rest."}, "notes": ["The values leave out spin–orbit coupling.", "The remaining notes are on the crystal's structure and ground state.", "r²SCAN can give a metal moments that are too large, or that the real one lacks, and can choose the wrong order."], "caution": "The crystal's structure or ground state is in some doubt; see the notes after the results.", "values": {"log_moment_slope_with_log_volume": 0.39, "hydrostatic_bulk_modulus_GPa": 187}, "structure": {"cell": {"a": 6.074}, "sites": [["Mn", "4a", 0, 0, 0], ["Rh", "4c", 0.25, 0.25, 0.25], ["Pt", "4d", 0.75, 0.75, 0.75], ["Zn", "4b", 0.5, 0.5, 0.5]], "relaxed_in": "r²SCAN", "starting_structure": "a calculated one from the Open Quantum Materials Database"}, "ground_state": {"method": "r²SCAN", "program": "dft", "energy_above_hull_meV_per_atom": 14, "magnetic_order": "antiferromagnetic"}, "notes_on_the_results": {"notes": ["With 2% less and more volume (steps of 0.02 in ln V), and the shape and atoms relaxed, in the same magnetic order, the pressure changes by +3.94 and −3.56 GPa, which is a bulk modulus of 187 GPa.", "The integral of the spin density's size, which is 1.18 μB per atom, changes by −0.78% when squeezed and by +0.77% when stretched, so d ln m/d ln V is 0.39.", "The remaining notes are on the crystal's structure and ground state.", "In its magnetic order, a distortion shifts atoms by up to 0.02 Å, which is averaged out in the structure that is given."]}, "run_times": {"this_property": ["r²SCAN relaxation in a fixed cell, 5 runs (16 atoms, 432 k-points, spin-polarised): from 14 s (1 step) to 52 s (3 steps) on 16 vCPUs, summing to 3.1 min."]}}